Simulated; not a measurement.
{"formula": "ScGe2", "space_group": "Cmcm", "property": "surface energy and work function", "of": {"face": "(0 0 1)", "termination": "half a plane of ScGe2, with ScGe2 at 1.89 Å beneath it as cut"}, "method": {"name": "r²SCAN on a slab", "program": "dft", "known_error": "In our r²SCAN tests, work functions were 0.2 eV too low on average and up to 0.7 (37 faces of 16 crystals), and five elements' mean surface energies within 21% of measurement; compounds' are untested."}, "notes": ["The surface stress is rough: in our test on one face of a metal, it went from 0.8 to 1.9 N/m with the mesh and the thickness.", "The cut leaves half of one plane on each side, and a face that ends in a whole plane can have very different values.", "The cut breaks 20.6 Sc–Ge (2.80 to 2.94 Å), 10.3 Ge–Ge (2.53 to 2.70 Å) and 3.4 Sc–Sc (3.64 Å) bonds per nm², for the two new faces together.", "The slab is bare and stoichiometric. A learned potential (PET-OMat) chose its cut and starting positions, from which r²SCAN relaxed it. A reconstruction may have been missed, and no other thickness was tried."], "structure": {"cell": {"a": 3.862, "b": 15.096, "c": 3.786}, "sites": [["Sc", "4c", 0, 0.103, 0.25], ["Ge", "4c", 0, 0.4444, 0.25], ["Ge", "4c", 0, 0.7482, 0.25]], "relaxed_in": "r²SCAN", "starting_structure": "a calculated one from the Materials Project", "slab": {"atoms": 48, "thickness_A": 15.1, "surface_cell": {"a": 3.86, "b": 15.1, "gamma": 90.0}}}, "values": {"surface_energy_J_per_m2": 1.23, "work_function_eV": 4.41, "tensile_surface_stress_averaged_over_directions_N_per_m": 1.4, "outer_atoms_move_out_from_slab_middle_A": {"Ge": {"least": -0.09, "greatest": 0.14}, "Sc": -0.03}}, "ground_state": {"method": "r²SCAN", "program": "dft", "energy_above_hull_meV_per_atom": 21, "magnetic_order": "none"}, "notes_on_the_results": {"notes": ["Another cut of this face gives 1.24 J/m².", "The remaining notes are on the crystal's structure and ground state.", "An estimate puts this formula's other structure higher. It rests on a stored DFT result in the DFT code's r²SCAN."]}, "run_times": {"this_property": ["The learned potential PET-OMat, first guess at the structure, which DFT may not use (6 atoms): 8 s on 4 vCPUs (Intel Xeon).", "The learned potential PET-OMat, screening and relaxations of candidate slabs, 4 runs (at most 112 atoms): from 29 s (1 face) to 2.1 min (13 faces) on 16 vCPUs, summing to 3.8 min.", "r²SCAN relaxation in a fixed cell, 5 runs (cell with vacuum): from 68 s (12 atoms, 100 k-points, 5 steps) to 12 min (48 atoms, 30 k-points, 6 steps) on 16 vCPUs (AMD EPYC), summing to 20 min.", "r²SCAN single point, 9 runs: from 10 s (6 atoms, 1,890 k-points) to 3.0 min (48 atoms, 56 k-points, cell with vacuum) on 16 vCPUs, summing to 8.0 min.", "r²SCAN single point (6 atoms, 1,764 k-points): 66 s on 4 vCPUs (AMD EPYC).", "Together these used 8.5 vCPU-hours.", "These runs were for 5 cuts of its faces together."]}}